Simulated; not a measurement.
{"formula": "Cr5Ge3", "space_group": "I4/mcm", "property": "surface energy and work function", "of": {"face": "(1 0 1)", "terminations": ["half a plane of Cr, with Cr at 0.67 Å and Ge at 1.00 Å beneath it as cut", "half a plane of Cr, with Ge at 0.47 Å beneath it as cut"]}, "method": {"name": "r²SCAN on a slab", "program": "dft", "known_error": "In our r²SCAN tests on four faces of Fe and Ni, work functions were 0.25 to 1.0 eV too low, and Fe's mean surface energy matched measurement; other magnets' are untested."}, "notes": ["The slab was started in the crystal's magnetic order, and no other was tried at the face.", "The surface stress is rough: in our test on one face of a metal, it went from 0.8 to 1.9 N/m with the mesh and the thickness.", "The moments are sizes, for each element's outermost atoms, however deep those lie. Each is within a sphere whose radius is about 0.4 of its atom's shortest bond, so a change in that bond at the face changes the value by that alone.", "The cut leaves half of one plane on each side, and a face that ends in a whole plane can have very different values.", "The cut breaks 30.1 Cr–Ge (2.56 to 2.88 Å), 17.9 Cr–Cr (2.48 to 3.02 Å) and 1.9 Ge–Ge (2.48 Å) bonds per nm², for the two new faces together.", "The slab's two sides differ, so its energy and stress are their means, and any pair of numbers is in the order of the terminations.", "The slab is bare and stoichiometric. A learned potential (PET-OMat) chose its cut and starting positions, from which r²SCAN relaxed it, with its middle held. A reconstruction may have been missed, and no other thickness was tried.", "The remaining notes are on the crystal's structure and ground state.", "r²SCAN can give a metal moments that are too large, or that the real one lacks, and can choose the wrong order.", "r²SCAN's large moments on Cr made several metals' volumes over 5% too large in our tests."], "caution": "The crystal's structure or ground state is in some doubt; see the notes after the results.", "values": {"mean_surface_energy_J_per_m2": 1.09, "work_function_eV": [4.15, 4.44], "mean_tensile_surface_stress_averaged_over_directions_N_per_m": 0.9, "outer_atoms_move_out_from_slab_middle_A": [{"Cr": -0.42}, {"Cr": -0.5}], "moment_within_spheres_of_topmost_atoms_μB": [{"Cr": 3.38}, {"Cr": 3.4}], "their_moment_within_spheres_in_the_crystal_μB": [{"Cr": 3.04}, {"Cr": 3.04}]}, "structure": {"cell": {"a": 9.737, "c": 4.964}, "sites": [["Cr", "4b", 0, 0.5, 0.25], ["Cr", "16k", 0.0761, 0.2319, 0], ["Ge", "4a", 0, 0, 0.25], ["Ge", "8h", 0.1668, 0.6668, 0]], "relaxed_in": "r²SCAN", "starting_structure": "a calculated one from the Materials Project", "slab": {"atoms": 96, "thickness_A": 13.3, "surface_cell": {"a": 7.32, "b": 14.64, "gamma": 96.6}}}, "ground_state": {"method": "r²SCAN", "program": "dft", "energy_above_hull_meV_per_atom": 0, "magnetic_order": "antiferromagnetic"}, "notes_on_the_results": {"notes": ["Another cut of this face gives 1.06 J/m², as the mean of its two sides.", "The remaining notes are on the crystal's structure and ground state.", "In its magnetic order, a distortion shifts atoms by up to 0.08 Å, which is averaged out in the structure that is given."]}, "run_times": {"this_property": ["The learned potential PET-OMat, first guess at the structure, which DFT may not use (16 atoms): 7 s on 4 vCPUs (Intel Xeon).", "The learned potential PET-OMat, screening and relaxations of candidate slabs, 3 runs (at most 96 atoms): from 84 s (1 face) to 5.2 min (12 faces) on 16 vCPUs (AMD EPYC), summing to 8.9 min.", "r²SCAN relaxation in a fixed cell, 5 runs (spin-polarised, cell with vacuum): from 2.8 min (32 atoms, 40 k-points, 6 steps) to 8.0 min (64 atoms, 20 k-points, 6 steps) on 16 vCPUs (AMD EPYC), summing to 27 min.", "r²SCAN relaxation in a fixed cell (96 atoms, 15 k-points, spin-polarised, cell with vacuum, 6 steps): 8.3 min on 32 vCPUs (AMD EPYC).", "r²SCAN single point, 10 runs (spin-polarised): from 2.2 min (32 atoms, 88 k-points, cell with vacuum) to 7.9 min (32 atoms, 480 k-points) on 16 vCPUs (AMD EPYC), summing to 49 min.", "r²SCAN single point, 2 runs (spin-polarised, cell with vacuum): 3.5 min (64 atoms, 48 k-points) and 15 min (96 atoms, 32 k-points) on 32 vCPUs.", "Together these used 37 vCPU-hours.", "These runs were for 6 cuts of its faces together."]}}